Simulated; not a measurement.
{"formula": "Fe", "space_group": "Cmcm", "property": "optical response and colour of a metal", "method": {"name": "r²SCAN", "program": "dft", "known_error": "In our tests on 21 metals, its reflectance near 633 nm missed the measured one by 4 percentage points in the median, but by 19 to 28 in copper, TiN and AuAl₂, and in an earlier test by 38 in VN."}, "notes": ["The spectrum is that of independent particles, without local fields or spin–orbit coupling. The free electrons' damping isn't calculated, but taken as 0.1 eV. The transitions between bands are smeared by 0.1 eV, and their lifetimes, which would smooth peaks and dips, are left out.", "A reflectance is a flat surface's at normal incidence, and the colour is that of its mirror reflection in daylight. They and ε are means over polarisations. The film is free-standing and has that mean ε, and the sunlight is AM1.5G. The sphere is far smaller than the wavelength, and a value for a range is a mean over photon energy.", "These are the figures of the magnetic order that is given, and can change much with that order. The plasma energy and colour can be far off if the moments are false.", "The lowest plasmon is taken as the first energy at which ε₁ rises through zero with an ε₂ under 2, or under 5 if that zero is sharp. The strongest peak of energy loss can lie far higher.", "The remaining notes are on the crystal's structure and ground state.", "r²SCAN can give a metal moments that are too large, or that the real one lacks, and can choose the wrong order."], "caution": "The crystal's structure or ground state is in some doubt; see the notes after the results.", "values": {"unscreened_plasma_energy_of_free_electrons_eV": 7.12, "least_unscreened_plasma_energy_over_polarisations_eV": 7.0, "polarisation_of_plasmon_and_onset": "along c", "lowest_plasmon_eV": 6.78, "interband_onset_eV": null, "reflectance_percent": {"450 nm": 56, "550 nm": 56, "633 nm": 54, "650 nm": 54}, "permittivity_at_633_nm": {"ε1": -0.71, "ε2": 20}, "interband_ε2": {"0.5 eV": 14, "0.75 eV": 14, "1 eV": 14, "1.25 eV": 14, "1.5 eV": 16, "2 eV": 19, "3 eV": 14, "5 eV": 5.8}, "plasmonic_quality_−ε1/ε2_at_633_nm": 0.04, "colour_CIELAB": {"L*": 79, "a*": -2, "b*": 0, "C*": 2}, "sunlight_absorbed_by_an_opaque_piece_percent": 36, "daylight_through_a_10_nm_film_percent": 22, "width_of_hyperbolic_range_eV": 0.0, "absorption_of_a_small_sphere_in_water_um2_per_um3": {"400 to 700 nm": 15, "700 to 1350 nm": 6.5}, "mean_interband_ε2_from_800_to_2500_nm": 14}, "measured": ["Measured on Fe (Im-3m): plasma energy 3.94 eV (from infrared Drude fit, optical).", "Measured on Fe (Im-3m): plasma energy 4.09 eV (by Drude fit to optical constants)."], "structure": {"cell": {"a": 2.414, "b": 4.714, "c": 4.271}, "sites": [["Fe", "4c", 0, 0.1359, 0.25]], "relaxed_in": "r²SCAN", "starting_structure": "a calculated one from the Materials Project"}, "ground_state": {"method": "r²SCAN", "program": "dft", "energy_above_hull_meV_per_atom": 115, "magnetic_order": "ferromagnetic"}, "notes_on_the_results": {"notes": ["The free electrons' plasma energy is 7.12 eV (7.3 along a, 7.0 along b and 7.0 along c). The plasmon is given for light polarised along c, since no other principal axis has a lower one. That polarisation's ε₁ first rises through zero at 1.92 eV, but with an ε₂ of 20 that is too damped to count as a plasmon. The lowest zero that is sharp, or has little loss, is the plasmon at 6.78 eV. By axis, the lowest plasmons are: none under 8 eV (a zero at 2.01 eV is too damped) along a, none under 8 eV (a zero at 6.77 eV is too damped) along b and 6.78 eV (a zero at 1.92 eV is too damped) along c.", "Up to 8 eV, the mean ε₂ of the transitions between bands has local peaks of 21 at 2.2 eV and 5.5 at 7.6 eV. For light polarised along c, the ε₂ of the transitions between bands is already over 1 at 0.3 eV, the lowest energy that is looked at, so no onset is given. A clear window, in which it stays under 1 just above the plasmon, is looked for only where the plasmon lies under 5 eV.", "At 633 nm, by axis, ε is −0.12 + 20i along a, −2.3 + 20i along b and 0.33 + 20i along c. Depending on the polarisation, it reflects 54% along a, 56% along b and 53% along c, a contrast of 3 points.", "The absorption of a small sphere of it in water has no strong, clear peak between 0.5 and 5 eV, but rises to 89 μm² per μm³ by 5 eV. The sphere's plasmon needs ε₁ near −3.5 and a small ε₂.", "From 1.92 eV to 2.49 eV, ε₁ is negative for one polarisation and positive for another, and that is the widest of several such stretches. But to count as hyperbolic it has to be larger in size than ε₂ in both, and no such range is 0.05 eV wide. Within that stretch it comes nearest at 2.12 eV, where ε is 0.31 + 20i along a, −3.5 + 19i along b and 2.5 + 22i along c.", "The remaining notes are on the crystal's structure and ground state.", "Another structure of this formula, a measured one (COD 9006587) in space group Im-3m, lies 115 meV per atom below the crystal."]}, "run_times": {"this_property": ["r²SCAN single point with independent-particle optics (2 atoms, 8,640 k-points, 4,320-point k-mesh for the optics, 39 bands, k·p interpolation between the k-points, spin-polarised): 95 s on 4 vCPUs (AMD EPYC)."]}}